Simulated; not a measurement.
{"formula": "Fe12Cu2Al37", "space_group": "Cm", "property": "magnetic ground state among collinear orders", "method": {"name": "r²SCAN", "program": "dft", "known_error": "On metals of V to Ni other than oxides and halides in our tests, it told rightly whether a magnet has a net moment or is an antiferromagnet in 82 of 96, made strong magnets' net moments 14% too large on average, and gave moments to 13 of 22 that have no magnetic order. Its competing phases and elements may have used any of our builds. Put on one zero, their energies agreed within 0.13 meV per atom in nine of ten, but about one magnetic run in fifty ended in another state."}, "notes": ["The moments are spins alone, and a site's is that within a sphere whose radius is about 0.4 of its atom's shortest bond.", "A label such as Fe1 counts that element's sites, in the structure's order.", "r²SCAN puts the magnetic metals Cr, Fe and Co too low in energy beside many of their compounds, so one that has been made can seem unstable, most of all where that element is among its competing phases.", "Plain r²SCAN's moments in the antiferromagnetic metals that we tested were about right where the measured ones are large, but 1 to 2 μB too high where those are about 2 μB or less. Plain r²SCAN also gives moments, small or large, to many metals that have no magnetic order."], "caution": "Some of these results are doubtful; see the notes after them.", "values": {"magnetic_order": "antiferromagnetic", "kind_of_order_is_decided_in_this_method": true, "net_moment_μB_per_formula_unit": 0.0, "site_moments_μB": {"Fe1": [1.3, -1.3], "Fe2": [1.51, -1.51], "Fe3": [1.57, -1.57], "Fe4": [1.48, -1.48], "Fe5": [1.29, -1.29], "Fe6": [1.02, -1.02], "Fe7": [1.0, -1.0], "Fe8": [1.22, -1.22], "Fe9": [1.34, -1.34], "Fe10": [1.28, -1.28], "Cu2": [0.03, -0.03], "Al9": [0.05, -0.05], "Al12": [0.06, -0.06]}, "list_of_orders": [{"order": "the ground state's order (spins opposed in none of the Fe1–Fe4 pairs at 2.88 Å, none of the Fe6–Fe7 pairs at 2.93 Å, all of the Fe4–Fe7 pairs at 3.93 Å, all of the Fe2–Fe5 pairs at 3.94 Å, all of the Fe5–Fe9 pairs at 4.13 Å and all of the Fe10–Fe7 pairs at 4.25 Å)", "energy_meV_per_magnetic_atom": -11.9}, {"order": "spins opposed in all of the Fe1–Fe4 pairs at 2.88 Å, none of the Fe6–Fe7 pairs at 2.93 Å, none of the Fe4–Fe7 pairs at 3.93 Å, all of the Fe2–Fe5 pairs at 3.94 Å, all of the Fe5–Fe9 pairs at 4.13 Å and all of the Fe10–Fe7 pairs at 4.25 Å", "energy_meV_per_magnetic_atom": -3.2}, {"order": "spins opposed in all of the Fe1–Fe4 pairs at 2.88 Å, none of the Fe6–Fe7 pairs at 2.93 Å, none of the Fe4–Fe7 pairs at 3.93 Å, all of the Fe2–Fe5 pairs at 3.94 Å, all of the Fe5–Fe9 pairs at 4.13 Å and none of the Fe10–Fe7 pairs at 4.25 Å", "energy_meV_per_magnetic_atom": -2.0}, {"order": "spins opposed in all of the Fe1–Fe4 pairs at 2.88 Å, all of the Fe6–Fe7 pairs at 2.93 Å, all of the Fe4–Fe7 pairs at 3.93 Å, all of the Fe2–Fe5 pairs at 3.94 Å, all of the Fe5–Fe9 pairs at 4.13 Å and all of the Fe10–Fe7 pairs at 4.25 Å", "energy_meV_per_magnetic_atom": 0}]}, "structure": {"cell": {"a": 15.517, "b": 7.848, "c": 12.411, "beta": 108.08}, "sites": [["Fe", "2a", 0, 0, 0], ["Fe", "2a", 0.004, 0, 0.599], ["Fe", "2a", 0.1739, 0, 0.3703], ["Fe", "2a", 0.1817, 0, 0.9789], ["Fe", "2a", 0.489, 0, 0.6183], ["Fe", "2a", 0.4914, 0, 0.9705], ["Fe", "2a", 0.6899, 0, 0.0023], ["Fe", "2a", 0.6937, 0, 0.3561], ["Fe", "4b", 0.2752, 0.2032, 0.7085], ["Fe", "4b", 0.4102, 0.2981, 0.2649], ["Cu", "2a", 0.1697, 0, 0.7697], ["Cu", "2a", 0.5927, 0, 0.4912], ["Al", "2a", 0.0091, 0, 0.2018], ["Al", "2a", 0.0195, 0, 0.408], ["Al", "2a", 0.0314, 0, 0.8136], ["Al", "2a", 0.1581, 0, 0.1613], ["Al", "2a", 0.1654, 0, 0.5735], ["Al", "2a", 0.3239, 0, 0.5303], ["Al", "2a", 0.3243, 0, 0.9253], ["Al", "2a", 0.4024, 0, 0.7594], ["Al", "2a", 0.4118, 0, 0.2653], ["Al", "2a", 0.5735, 0, 0.8197], ["Al", "2a", 0.6099, 0, 0.1542], ["Al", "2a", 0.7624, 0, 0.7102], ["Al", "2a", 0.7818, 0, 0.212], ["Al", "2a", 0.8509, 0, 0.0307], ["Al", "2a", 0.8577, 0, 0.443], ["Al", "4b", 0.0777, 0.2834, 0.3213], ["Al", "4b", 0.0904, 0.252, 0.9882], ["Al", "4b", 0.102, 0.2717, 0.6576], ["Al", "4b", 0.2195, 0.2807, 0.8745], ["Al", "4b", 0.2241, 0.2974, 0.5113], ["Al", "4b", 0.2707, 0.2148, 0.3241], ["Al", "4b", 0.2766, 0.2131, 0.0978], ["Al", "4b", 0.4057, 0.2896, 0.8735], ["Al", "4b", 0.4092, 0.2904, 0.6499], ["Al", "4b", 0.4565, 0.2063, 0.0952], ["Al", "4b", 0.4582, 0.2026, 0.4643]], "relaxed_in": "r²SCAN", "starting_structure": "a calculated one from the Materials Project"}, "ground_state": {"method": "r²SCAN", "program": "dft", "energy_above_hull_meV_per_atom": 5}, "notes_on_the_results": {"notes": ["By their coarse meshes of k-points, the list's energies can be several meV off.", "Spins are parallel out to 3.19 Å, and opposed in all of the Fe4–Fe7 pairs at 3.93 Å and in all of the Fe1–Fe6 pairs at 3.94 Å.", "This is the lowest state found from 58 collinear starts. The list's distances and energies, per Fe, are from rougher runs with fewer k-points, on the structure relaxed from parallel spins. With the two compared states relaxed and with the full k-points, this state lies 17.6 meV per Fe below the state that parallel spins led to. Some spins of a parallel start turned over by themselves, so there is no relaxed parallel state to compare with. The list leaves out further states, from −1.3 up."]}}